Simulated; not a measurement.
{"formula": "Cd2TeSe", "space_group": "I-42d", "property": "point defect", "of": {"defect": "Li on Cd's site"}, "method": {"name": "r²SCAN+rVV10 supercell at one k-point, searched from several starting structures in PBEsol, corrected for its size, and set against HSE06's band edges", "program": "VASP 6.6.1, with our DFT code for the band edges and the permittivity, and pydefect 0.10.1 for the correction", "known_error": "Twenty-four acceptors' levels were 0.26 eV from measured ones on average, and mostly too deep; formation energies were 0.5 eV off for Schottky and Frenkel pairs, nearly all in halides, and a like calculation of neutral oxygen vacancies was 0.8 eV off."}, "notes": ["Charges from +1 to −1 were calculated, in a supercell of 48 atoms whose images lie 11.8 Å apart. There, at one mean-value k-point, away from Γ, VASP relaxed eight defect structures with PBEsol, and then, with r²SCAN+rVV10, the best at each charge that the defect held. A relaxation stops, often at its first step in the second functional, once it is predicted to gain under 4 meV more in the first or 8 meV in the second, and that gain is counted. One that runs out of steps may have up to 50 meV left. The size correction (after Kumagai and Oba) uses a static permittivity of 10.3.", "Only the nearest neighbours are listed, so longer bonds may be left out.", "The remaining notes are on the crystal's structure and ground state.", "Without spin–orbit coupling, a narrow gap in r²SCAN+rVV10 of a compound of Sb, Te, Hg or Tl can be too wide as well as too narrow.", "With spin–orbit coupling a gap in r²SCAN+rVV10 is usually too narrow, so it needn't be nearer the real one than the gap without."], "structure": {"cell": {"a": 6.308, "c": 12.609}, "sites": [["Cd", "8d", 0.2721, 0.25, 0.125], ["Te", "4a", 0, 0, 0], ["Se", "4b", 0, 0, 0.5]], "relaxed_in": "r²SCAN+rVV10", "starting_structure": "a calculated one from the Alexandria database"}, "values": {"host_band_gap_eV": 1.47, "stable_charges": [0, -1], "transition_levels": [{"charges": "0/-1", "above_valence_band_eV": 0.05, "below_conduction_band_eV": 1.42, "kind": "shallow acceptor"}], "formation_energy_with_fermi_level_at_valence_band_top_eV": {"+1": 1.91, "0": 1.13, "-1": 1.18}, "formation_energy_with_fermi_level_in_mid_gap_eV": 0.44, "growth_for_these_energies": {"favours_the_defect": "most", "chemical_potentials_from_elements_at_0_K_eV": {"Li": -1.92, "Cd": -1.03}, "in_equilibrium_with": ["the phases into which the crystal would decompose, in its place", "elemental Te", "solid Li₂Se from the Materials Project"]}}, "ground_state": {"method": "r²SCAN+rVV10", "program": "our DFT code", "energy_above_hull_meV_per_atom": 7, "magnetic_order": "none"}, "notes_on_the_results": {"notes": ["Aligned by the mean electrostatic potential, HSE06's valence-band top lies 0.23 eV below r²SCAN+rVV10's, and its conduction-band bottom 0.21 eV above r²SCAN+rVV10's, whose gap is 1.02 eV with the supercell's settings. These values leave out spin–orbit coupling, which narrows the ground state's gap by 0.19 eV. Unless it is said below, a deep level stays put while those edges move, so its depth changes by that edge's shift.", "The level (0/−1) is shallow: no deeper state of its hole was found by a search that began in PBEsol, and a hydrogen-like model with a calculated band mass of 0.41 free-electron masses binds it by roughly 0.052 eV. No positive state was found to be stable in the gap (though the crossing (+1/−1) lies only 0.37 eV inside the valence band).", "At a charge of −1, it has 2 Se at 2.53 Å and 2 Te at 2.75 Å, where Cd had 2 Se at 2.65 Å and 2 Te at 2.81 Å.", "At a charge of +1 it or the atoms near it can rearrange, but the best such structure that was found misses being stable by 0.79 eV where it comes nearest: it has 2 Se at 2.50 to 2.53 Å and 2 Te at 2.60 Å, where Cd had 2 Se at 2.65 Å and 2 Te at 2.81 Å, and lies 0.4 Å off the site, and 2 Se atoms have moved 1.1 Å off their sites.", "These energies put the crystal 7 meV per atom above its competing phases of other formulas, which is within the functional's error, so it is taken as level with them, which narrows the chemical potentials' range or fixes them.", "With the Fermi level less than 0.29 eV below the conduction-band bottom its energy is below zero, so it would form until it had pushed the Fermi level back."]}, "run_times": {"this_property": ["Our DFT code, r²SCAN single point, 2 runs (8 atoms): 8 s (36 k-points) and 12 s (147 k-points) on 4 vCPUs (AMD EPYC).", "Our DFT code, r²SCAN single point with band energies, 3 runs (8 atoms): from 8 s (75 k-points, bands at 4 k-points) to 13 s (36 k-points, bands at 39 k-points) on 4 vCPUs (AMD EPYC), summing to 30 s.", "Our DFT code, HSE06 single point (8 atoms, 75 k-points): 37 s on 16 vCPUs (AMD EPYC).", "Our DFT code, r²SCAN DFPT Γ-point phonons, permittivity and Born charges with their ground state (8 atoms, 5×5×5 k-mesh, 7×7×7 k-mesh for the density and further k-points of its own for the field's response): 2.1 min on 16 vCPUs (AMD EPYC).", "pydefect, finite-size charge corrections, 7 runs: 2 to 3 s each on 4 vCPUs, summing to 16 s.", "Its runs, timed or not, include those on the perfect crystal, and any on an element, but not those behind its hull of competing phases."]}}